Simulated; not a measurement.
{"formula": "MgTi2FeIr2Al2", "space_group": "P-4m2", "property": "magnetocrystalline anisotropy and orbital moments", "method": {"name": "r²SCAN with spin–orbit coupling, in the projected form, by second variation, summed by tetrahedra", "program": "dft", "known_error": "On 20 ferromagnetic metals in our tests, given their measured structures and orders, it had the measured easy direction for 16 and the anisotropy constant within a factor of two for 10, but another order can reverse its sign. r²SCAN has no unique form for spins that can tilt. On 60 random magnets with small cells, in the DFT code but with smearing, older PAW data and coarser k-meshes, the spin–orbit part in its multicollinear form, which we trust less, differed from the projected form's by a median of 21%, and had the other sign for 6. In the projected form, second variation came within 10% of self-consistent runs for 56 of the 58 of those that had both."}, "notes": ["In the calculated order, spins are opposed in all of the Fe–Fe pairs at 4.32 Å and in none at 6.10 Å. The real crystal's pattern can be another.", "With so heavy an element, second variation can be a third off a self-consistent result.", "The anisotropy is for 0 K, and includes the dipolar energy. We haven't tested the orbital moments against measurements.", "An element's sites are numbered as they come in the structure.", "The remaining notes are on the crystal's structure and ground state.", "r²SCAN puts the magnetic metals Cr, Fe and Co too low in energy beside many of their compounds, so one that has been made can seem unstable, most of all where that element is among its competing phases.", "r²SCAN can give a metal moments that are too large, or that the real one lacks, and can choose the wrong order."], "values": {"anisotropy_constant_MJ_per_m3": 1.07, "anisotropy_energy_meV_per_magnetic_atom": 0.77, "easy_axis": "c", "direction_is_clear_of_the_k_point_error": true, "orbital_moments_μB": {"spins along c": {"Fe": 0.065, "Ir1": 0.011}, "spins along a": {"Fe": 0.061, "Ir1": 0.019}}}, "structure": {"cell": {"a": 4.316, "c": 6.178}, "sites": [["Mg", "1a", 0, 0, 0], ["Ti", "2g", 0, 0.5, 0.2642], ["Fe", "1c", 0.5, 0.5, 0.5], ["Ir", "1b", 0.5, 0.5, 0], ["Ir", "1d", 0, 0, 0.5], ["Al", "2g", 0, 0.5, 0.7382]], "relaxed_in": "r²SCAN", "starting_structure": "a calculated one from the Open Quantum Materials Database"}, "ground_state": {"method": "r²SCAN", "program": "dft", "energy_above_hull_meV_per_atom": 51, "magnetic_order": "antiferromagnetic"}, "notes_on_the_results": {"notes": ["Spin–orbit coupling is added to the collinear state by second variation. In r²SCAN the spin moments within atomic spheres are Fe ±2.26, Ir1 ±0.10 μB.", "The easy axis is c. Spins at right angles to it, along a, cost 0.77 meV per magnetic atom more, so K = 1.07 MJ/m³, to within about 0.07 from the k-points and how they are summed.", "In meV per magnetic atom, the energy along a less that along c is made of +0.73 from spin–orbit coupling in second variation with smearing, +0.03 from removing the smearing and +0.01 from the dipolar fields between the atoms (without a sample's shape). Half the change in each element's spin–orbit energy is Mg +0.00, Ti +0.03, Fe +0.07, Ir +0.50, Al +0.00. That splits what two elements cause together equally between them, and would add up to the first part if second order were exact.", "Orbital moments are means over a site's atoms, projected on orthogonalised (Löwdin) atomic orbitals, in second variation, and positive where parallel to the atom's spin.", "The dipolar part is summed over the spin density of the run without spin–orbit coupling. It leaves out each atom's field on itself, taking an atom to be all the points that lie nearest to it.", "In its projected form, r²SCAN sees the spin density only along the direction that is being tested, so a tilt of the spins away from that direction has no exchange field.", "The finest k-mesh has 1,728 points. The directions' energies are summed on it by tetrahedra, which have no smearing but converge more slowly with the k-mesh. The density, the spin and orbital moments and the elements' shares have a Gaussian smearing of 0.1 eV. The PAW data and the cutoff, of 627 eV, are the defaults of the DFT code."]}, "run_times": {"this_property": ["r²SCAN single point (16 atoms, 216 k-points, spin-polarised): 1.9 min on 4 vCPUs (Intel Xeon).", "NumPy and SciPy, dipolar sum over the spin density: 21 s on 4 vCPUs (Intel Xeon).", "r²SCAN single point with force-theorem magnetic anisotropy, continued from the converged state (16 atoms, 216 k-points, 1,728-point k-mesh for the non-self-consistent bands, spin-polarised): 23 min on 4 vCPUs (Intel Xeon).", "Together these used 1.7 vCPU-hours."]}}